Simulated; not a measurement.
{"formula": "CoS", "space_group": "P6_3/mmc", "property": "vacancy", "of": {"defect": "S vacancy", "charge": 0}, "method": {"name": "r²SCAN supercell, relaxed in a fixed cell", "program": "dft", "known_error": "In 25 pure metals the vacancy's energy was 0.3 eV from the measured one on average and up to 1.1 eV off; no alloy or metallic compound was checked, and of magnetic compounds only two oxides, whose O vacancies were 0.3 and 0.9 eV too high."}, "notes": ["It is in an antiferromagnetic supercell of 64 atoms that repeats every 10.3 Å.", "In the compound the chemical potential of S is at most its element's, and wherever it is lower, the vacancy costs less by as much.", "The remaining notes are on the crystal's structure and ground state.", "A real form can lie above another if it is made at high pressure or temperature. DFT can also misrank two forms, as r²SCAN puts rutile above anatase, and hcp Co above bcc.", "A non-collinear magnetic order, of which none was calculated, may be lower.", "Without a U, r²SCAN can turn an insulating sulfide or selenide with moments into a metal, as r²SCAN did GaV₄S₈ in our tests, though most such metals had no gap in HSE06 either.", "r²SCAN can give a metal moments that are too large, or that the real one lacks, and can choose the wrong order."], "caution": "Some of these results are doubtful; see the notes after them.", "values": {"formation_energy_with_its_atom_put_in_its_element_eV": 1.73, "the_same_with_no_atom_moved_eV": 2.0, "element_as": "orthorhombic S₈ (space group Fddd)", "change_of_net_moment_muB": 0.0}, "structure": {"cell": {"a": 3.419, "c": 5.168}, "sites": [["Co", "2a", 0, 0, 0], ["S", "2c", "1/3", "2/3", 0.25]], "relaxed_in": "r²SCAN", "starting_structure": "a calculated one from the Materials Project"}, "ground_state": {"method": "r²SCAN", "program": "dft", "energy_above_hull_meV_per_atom": 139, "magnetic_order": "antiferromagnetic"}, "notes_on_the_results": {"notes": ["Relaxing moves the nearest atoms: 6 Co by 0.04 Å outwards on average.", "A learned potential (PET-OMat) finds the crystal itself ready to distort, which may be its own error, so DFT started from the undistorted crystal. Other minima weren't looked for, and one may be lower.", "The remaining notes are on the crystal's structure and ground state.", "The crystal lies 139 meV per atom above another structure of this formula, one from our own calculations in space group F-43m.", "In its magnetic order, a distortion strains the crystal by up to 0.2% and shifts atoms by up to 0.02 Å, which is averaged out in the structure that is given."]}, "run_times": {"this_property": ["The learned potential PET-OMat, relaxations of a supercell with a vacancy (63 atoms, 1 defect position): 82 s on 16 vCPUs (Intel Xeon).", "r²SCAN relaxation in a fixed cell, 2 runs (3×3×3 k-mesh, spin-polarised): 78 s (64 atoms, 5 steps) and 2.8 min (63 atoms, 6 steps) on 16 vCPUs.", "r²SCAN single point, 3 runs (spin-polarised): from 20 s (8 atoms, 1,536 k-points) to 10 min (63 atoms, 192 k-points) on 16 vCPUs (Intel Xeon), summing to 13 min.", "r²SCAN single point (8 atoms, 216 k-points, spin-polarised): 14 s on 4 vCPUs (Intel Xeon).", "Together these used 5.0 vCPU-hours.", "Its runs, timed or not, include those on the perfect crystal, but not any shared ones behind its element's energy."]}}